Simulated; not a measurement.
{"formula": "SrGaTeO5", "space_group": "C2/c", "property": "surface energy and work function", "of": {"face": "(1 1 0)", "terminations": ["GaO, with O at 0.32 Å beneath it as cut", "Sr, with O at 0.18 Å beneath it as cut"]}, "method": {"name": "r²SCAN on a slab", "program": "dft", "known_error": "In our r²SCAN tests, work functions were 0.2 eV too low on average and up to 0.7 (37 faces of 16 crystals), and five elements' mean surface energies within 21% of measurement; compounds' are untested."}, "notes": ["The surface stress is rough: in our test on one face of a metal, it went from 0.8 to 1.9 N/m with the mesh and the thickness.", "The cut breaks 14.0 Sr–O (2.52 to 2.75 Å), 2.3 Ga–O (1.86 Å) and 2.3 Te–O (2.05 Å) bonds per nm², besides 2.3 Sr–O (3.45 Å) contacts, for the two new faces together.", "The slab's two sides differ, so its energy and stress are their means, and any pair of numbers is in the order of the terminations.", "The slab is bare and stoichiometric. A learned potential (PET-OMat) chose its cut and starting positions, from which r²SCAN relaxed it, with its middle held. A reconstruction may have been missed, and no other thickness was tried.", "The values leave out spin–orbit coupling."], "caution": "Some of these results are doubtful; see the notes after them.", "structure": {"cell": {"a": 6.968, "b": 9.372, "c": 7.594, "beta": 114.24}, "sites": [["Sr", "4e", 0, 0.3333, 0.25], ["Ga", "4e", 0, 0.6873, 0.25], ["Te", "4a", 0, 0, 0], ["O", "4e", 0, 0.0645, 0.25], ["O", "8f", 0.1003, 0.204, 0.6021], ["O", "8f", 0.1925, 0.4405, 0.9185]], "relaxed_in": "r²SCAN", "starting_structure": "a calculated one from the Alexandria database", "slab": {"atoms": 32, "thickness_A": 10.5, "surface_cell": {"a": 5.84, "b": 7.59, "gamma": 104.2}}}, "values": {"mean_surface_energy_J_per_m2": 0.63, "work_function_eV": null, "mean_tensile_surface_stress_averaged_over_directions_N_per_m": 0.4, "outer_atoms_move_out_from_slab_middle_A": [{"Ga": -0.93, "O": -0.07}, {"Sr": -0.45}]}, "ground_state": {"method": "r²SCAN", "program": "dft", "energy_above_hull_meV_per_atom": 115, "magnetic_order": "none"}, "notes_on_the_results": {"notes": ["The crystal has next to no gap, but the slab has one of 1.32 eV, and its Fermi level is taken at the middle of that. So its levels are unreliable, and aren't given as values.", "By its gap, even the slab's middle seems to have lost the crystal's carriers. So the surface energy and stress may depend on the slab's thickness, and needn't be a thick crystal's.", "Relaxing forms new Ga–O bonds of 2.07 Å in place of severed ones.", "It moves Sr atoms by up to 1.2 Å, so the values are of a face that has rearranged, and may no longer end as it was cut.", "Relaxed in a learned potential, the crystal itself gains a little by distorting, which may have lowered this surface energy by up to 0.04 J/m².", "The remaining notes are on the crystal's structure and ground state.", "By the formula's charges, its Te has a partly filled s shell, so in the real crystal those ions may split into two valences and open a gap. In our tests BaBiO₃, SrBiO₃ and BiO₂ were metals with one Bi site, but had gaps in lower forms with two."]}, "run_times": {"this_property": ["The learned potential PET-OMat, first guess at the structure, which DFT may not use (16 atoms): 8 s on 4 vCPUs (AMD EPYC).", "The learned potential PET-OMat, screening and relaxations of candidate slabs, 4 runs (at most 112 atoms): from 2.0 min (1 face) to 10 min (13 faces) on 16 vCPUs, summing to 18 min.", "r²SCAN relaxation in a fixed cell, 4 runs (cell with vacuum): from 1.9 min (32 atoms, 35 k-points, 8 steps) to 3.7 min (64 atoms, 24 k-points, 9 steps) on 16 vCPUs (Intel Xeon), summing to 10 min.", "r²SCAN single point, 8 runs: from 51 s (16 atoms, 10×10×10 k-mesh) to 3.2 min (32 atoms, 80 k-points, cell with vacuum) on 16 vCPUs (Intel Xeon), summing to 15 min.", "r²SCAN single point with band energies, 2 runs (cell with vacuum): 2.8 min (64 atoms, 48 k-points, bands at 17 k-points) and 4.5 min (32 atoms, 80 k-points, bands at 29 k-points) on 16 vCPUs (Intel Xeon).", "Together these used 14 vCPU-hours.", "These runs were for 4 cuts of its faces together."]}}